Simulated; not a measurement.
{"formula": "GeS2", "space_group": "Fdd2", "property": "point defect", "of": {"defect": "interstitial H"}, "method": {"name": "r²SCAN+rVV10 supercell at one k-point, searched from several starting structures in PBEsol, corrected for its size, and set against HSE06's band edges", "program": "VASP 6.6.1, with our DFT code for the band edges and the permittivity, and pydefect 0.10.1 for the correction"}, "notes": ["Charges from +1 to −1 were calculated, in a supercell of 54 atoms whose images lie 11.8 Å apart. There, at one mean-value k-point, away from Γ, VASP relaxed twelve defect structures with PBEsol, and then, with r²SCAN+rVV10, the best at each charge that the defect held. A relaxation stops, often at its first step in the second functional, once it is predicted to gain under 4 meV more in the first or 8 meV in the second, and that gain is counted. One that runs out of steps may have up to 50 meV left. The size correction (after Kumagai and Oba) uses a static permittivity of 5.3 to 8.5 by axis.", "Only its likeliest places were calculated, so a lower one may have been missed. Only the nearest neighbours are listed, so longer bonds may be left out. HSE06 often makes so wide a gap too narrow, by a few tenths of an eV or, in the widest, by over 2 eV, so levels may lie further from one edge or both than is given, and one just inside the true gap may be missed. The edges' error also passes into the formation energies of charged states, and of those with a shallow or localised carrier.", "The remaining notes are on the crystal's structure and ground state.", "The gap in r²SCAN+rVV10 is typically 20 to 30% too narrow, by our tests."], "caution": "Some of these results are doubtful; see the notes after them.", "structure": {"cell": {"a": 11.762, "b": 22.524, "c": 6.885}, "sites": [["Ge", "8a", 0, 0, 0], ["Ge", "16b", 0.1243, 0.1124, 0.2664], ["S", "16b", 0.0497, 0.4258, 0.3032], ["S", "16b", 0.0595, 0.3716, 0.8175], ["S", "16b", 0.0908, 0.2712, 0.4115]], "relaxed_in": "r²SCAN+rVV10", "starting_structure": "a calculated one from the Materials Project"}, "values": {"host_band_gap_eV": 3.53, "stable_charges": [1, -1], "transition_levels": [{"charges": "+1/-1", "above_valence_band_eV": 2.17, "below_conduction_band_eV": 1.36}], "formation_energy_with_fermi_level_at_valence_band_top_eV": {"+1": -0.55, "0": 1.93, "-1": 3.79}, "formation_energy_with_fermi_level_in_mid_gap_eV": 1.21, "growth_for_these_energies": {"favours_the_defect": "most", "chemical_potentials_from_elements_at_0_K_eV": {"H": -0.71}, "in_equilibrium_with": ["H₂ gas at 1000 K and 1 bar"]}, "capture_of_a_carrier": {"charge_before": -1, "captures": "hole", "zero_phonon_line_eV": 1.86, "relaxation_energy_eV": 0.65, "mean_phonon_energy_meV": null, "huang_rhys_factor": null, "classical_barrier_to_nonradiative_capture_eV": null, "emission_peak_if_radiative_eV": 1.2, "emission_width_at_300_K_eV": 0.46}}, "ground_state": {"method": "r²SCAN+rVV10", "program": "our DFT code", "energy_above_hull_meV_per_atom": 6, "magnetic_order": "none"}, "notes_on_the_results": {"notes": ["Aligned by the mean electrostatic potential, HSE06's valence-band top lies 0.46 eV below r²SCAN+rVV10's, and its conduction-band bottom 0.31 eV above r²SCAN+rVV10's, whose gap is 2.75 eV with the supercell's settings. Unless it is said below, a deep level stays put while those edges move, so its depth changes by that edge's shift.", "The level (+1/−1) takes more than one electron at once (negative U), and there the charge 0 lies 0.31 eV higher.", "At a charge of +1, it has 1 S at 1.35 Å. At a charge of −1, it has 1 S at 1.35 Å, and one S atom has moved 1.3 Å towards it.", "At a charge of −1 the defect can capture a hole from the valence-band top, which frees 1.86 eV. The atoms then rearrange, by 13.3 amu^½ Å in mass-weighted distance, and give 0.65 eV to phonons, so the emission peaks at 1.20 eV. Of that relaxation, 0.07 eV is the correction for the cell's size, mostly for the ions' polarisation beyond it. The motion and its forces are only those within the cell. An atom moves by 1.5 Å or more, so that distance is too long if a like site lies nearer. By the forces that set off that motion, the phonons' mean energy is 32 meV, and so the Huang–Rhys factor is 20. That makes the band 0.34 eV wide at half its height in the cold, and 0.46 eV at 300 K. The two states' parabolas cross 0.56 eV up, which is the classical barrier to capture without light. Any error in HSE06's gap passes into these energies. This capture is at the level (0/−1), 1.86 eV above the valence-band top and 1.67 eV below the conduction-band bottom. That isn't among the levels above, since the state at a charge of 0 misses being stable by 0.31 eV where it comes nearest. In that state, with one unpaired electron and 72% of the atoms' spin on one Ge and two S, it has 1 S at 1.35 Å. One pair of parabolas doesn't describe so long a move, so the phonons' energy, the Huang–Rhys factor and the barrier can't be trusted. The hole is taken from its band's edge, though by this method it first traps itself in this crystal, by 0.17 eV, which would lower the zero-phonon line by as much. In our tests in GaN, this method's emission peaks were 0.15 to 0.9 eV too low.", "At a charge of −1 at least one starting structure didn't settle, or rearranged the whole cell, and is left out.", "H is bonded at −1 as it is at +1, so it isn't a hydride there, and the two electrons are on the host.", "H₂ is taken as no richer than at 1000 K and 1 bar, and all else is at 0 K. Steam and hydrogen's other gaseous compounds are counted only as solids at 0 K, so in a crystal that hydrogen reduces easily the true formation energy is higher. With the Fermi level less than 0.55 eV above the valence-band top its energy is below zero, so it would form until it had pushed the Fermi level back.", "The remaining notes are on the crystal's structure and ground state.", "The crystal's relaxation began in space group Pc with 36 atoms in the primitive cell, and ended within 0.03 Å of the higher symmetry of space group Fdd2.", "The crystal lies 6 meV per atom above another structure of this formula, a measured one (COD 1528803) in space group I-42d."], "on_the_method": {"known_error": "This sort of defect wasn't checked systematically, but donors' levels deeper than 0.1 eV were 0.4 eV from measured ones on average, and anion vacancies' 0.6 eV; formation energies were 0.5 eV off for Schottky and Frenkel pairs, nearly all in halides, and a like calculation of neutral oxygen vacancies was 0.8 eV off."}}, "run_times": {"this_property": ["Our DFT code, r²SCAN single point, 2 runs (18 atoms): 14 s (20 k-points) and 30 s (96 k-points) on 4 vCPUs (AMD EPYC).", "Our DFT code, r²SCAN single point with band energies, 2 runs (18 atoms, 20 k-points): 13 s (bands at 37 k-points) and 17 s (bands at 55 k-points) on 16 vCPUs (AMD EPYC).", "Our DFT code, r²SCAN single point with band energies (18 atoms, 20 k-points, bands at 20 k-points): 24 s on 4 vCPUs (AMD EPYC).", "Our DFT code, HSE06 single point with band energies (18 atoms, 20 k-points, bands at 6 k-points): 32 min on 16 vCPUs (AMD EPYC).", "Our DFT code, r²SCAN single point with band energies (18 atoms, 63 k-points, bands at 4 k-points): 20 s on 4 vCPUs (AMD EPYC).", "Our DFT code, r²SCAN DFPT Γ-point phonons, permittivity and Born charges with their ground state (18 atoms, 32 k-points, further k-points of its own for the field's response): 71 s on 16 vCPUs (AMD EPYC).", "pydefect, finite-size charge corrections, 13 runs: 2 s each on 4 vCPUs (Intel Xeon), summing to 26 s.", "Its runs, timed or not, include those on the perfect crystal, and any on an element, but not those behind its hull of competing phases."]}}